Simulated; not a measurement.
{"film": "amorphous La₂Si₂O₇", "guest": "Mo", "charge": "+4", "method": "Plane-wave PAW DFT in our DFT code, at Γ, in fixed periodic cells with one added atom of the guest. Many starts were proposed by a learned potential, and r²SCAN found every structure here, with a cutoff of 330 eV, coarse grids and a held total spin. Energies are single points at those structures, with a free spin and the program's search for lower electronic states, in r²SCAN, r²SCAN+rVV10 and PBEsol at 570 eV, and in HSE06 and DD-PBE0 at 510 eV. (The cutoffs are smooth, and the program's warnings quote their upper ends, 10% higher.) Another method may prefer another site, spin or path than r²SCAN's. DD-PBE0 is PBE0 with 1/ε∞ of exact exchange, here 0.31. A full shell with a wide gap was tested for a magnetic state only in r²SCAN. There is no spin–orbit coupling, and no thermal or zero-point term. A cell's highest filled and lowest empty Kohn–Sham levels are given where they lie at the guest, shifted for its images, which can put them outside the gap.", "cells": "The film is modelled by 6 periodic cells, with no surface, which were chosen from 8 for a low energy, a wide gap and few dangling bonds. First the learned potential PET-MAD-S 1.6 quenched them from the melt at a median rate of about 70 K/ps, with springs to keep hot anions from pairing. r²SCAN, in an earlier build of our DFT code, then aged each by keeping whichever of over 100 local disturbances lowered it, and r²SCAN+rVV10 relaxed it to zero stress. This record uses 2 of them.", "check_against_measurements": "This film and charge haven't been checked. In the method's main check, which it missed, singly charged ions' barriers in SiO₂ and As₂Se₃ were about a quarter too low. Six looser comparisons were from 56% too low to 31% too high, and four disputed or doubtful measurements were missed by factors of 2 to 9.", "known_errors": "Cells' barriers scatter by a median 21% of their mean. A missed chain leaves a barrier too high, and a missed site too low. Searched twice as hard from another seed, 11 barriers under 2.8 eV moved by a mean of 7% (37% at worst). Higher ones are usually too high: 11 moved by a mean of 12% (39% at worst), mostly downwards. The RPA, at r²SCAN's structures, differed from 113 full shells' barriers by a mean of 4%, and VASP's r²SCAN from 14 barriers by 1%. In cells four times as large, 9 barriers at charge +1 moved by a mean of 1.4%, and 3 other saddles weren't found again. Real films have rarer and deeper traps, and other defects, than a few small cells do.", "film_alone": {"atoms_in_a_cell": {"La": 20, "O": 70, "Si": 20}, "density_g_per_cm3": 4.71, "r²SCAN_permittivity_at_Γ_as_a_median_of_three_cells": {"static": 13.55, "optical": 3.24}, "gap_at_Γ_eV": {"r²SCAN": 4.78, "r²SCAN+rVV10": 4.72, "PBEsol": 4.19, "HSE06": 6.01, "DD-PBE0": 7.32}}, "definitions": "A cell's barrier is the highest top on the lowest chain of hops found that takes the guest from its lowest site to a site at least 10 Å away, and counts from the lowest site. The search, in r²SCAN, pulled the guest from the low sites in many directions, ran elastic bands between some of them, converged the saddles that mattered, and relaxed to both sides of each. The other methods were run only at the first site and r²SCAN's one or two highest tops, so they can miss their own highest. It's that atom's own barrier, with no field and no other defect. The charge is the whole cell's, and the barrier has no correction for its images. The film's strain energy is that of its atoms as they stand, with the guest taken away, over the untouched film. Its lasting change compares the last site with the first, each emptied and relaxed. Two of the film's atoms count as bonded up to 0.33 Å over their covalent radii's sum, unless both are Si, Ge, B or P and they share two or more N, O or C neighbours. A bond is listed as broken or made only if their distance also changes by over 0.5 Å, and a metal's contacts with metals, Si or Ge aren't listed.", "this_charge's_mean_energy_over_the_stablest_at_mid-gap_eV": {"r²SCAN": 0.0, "HSE06": 0.0}, "mean_barrier_eV": {"r²SCAN": 4.62, "r²SCAN+rVV10": 4.61, "PBEsol": 4.08, "HSE06": 4.59, "DD-PBE0": 4.68}, "methods_spread_percent_of_r²SCAN's": 13, "methods_agree_on_the_cells'_order": true, "rates": {"about": "log₁₀ of the rate a second of such a move, from each method's mean barrier, with an assumed prefactor of 10¹³ a second, no field, and the film and the charge unchanged. An error of 0.2 eV is 1.5 powers of ten at 400 °C.", "100 °C": {"r²SCAN": -49.4, "r²SCAN+rVV10": -49.3, "PBEsol": -42.1, "HSE06": -49.0, "DD-PBE0": -50.2, "r²SCAN's_slowest_and_fastest_cells": [-56.6, -42.2]}, "400 °C": {"r²SCAN": -21.6, "r²SCAN+rVV10": -21.5, "PBEsol": -17.5, "HSE06": -21.4, "DD-PBE0": -22.0, "r²SCAN's_slowest_and_fastest_cells": [-25.6, -17.6]}}, "by_cell": {"cell 1": {"search": "883 pulls (39 of them drawing together atoms of the film that had lost a bond) and 24 bands met 651 sites and 54 converged saddles, in 52,074 force calls, of which the last 7,874 gained little or nothing. It had gone on from a lower site that was found after it first ended.", "barrier_eV": {"r²SCAN": 4.09, "r²SCAN+rVV10": 4.09, "PBEsol": 3.55, "HSE06": 4.03, "DD-PBE0": 4.1}, "r²SCAN": {"lowest_site": {"film's_bonds_changed": {"broken": {"La–O": 44, "Si–O": 2}, "made": {"La–O": 41, "Si–O": 2}}, "neighbours_Å": "O 1.85, O 1.87, O 2.13, O 2.15, O 2.17, O 2.45", "guest's_Bader_charge_e": 2.26, "cell's_moment_μB": 2.0, "guest's_Hirshfeld_moment_μB": 1.55, "highest_filled_level": {"over_the_film's_valence_edge_eV": 2.05, "share_on_the_guest": 0.6}, "lowest_empty_level": {"over_the_film's_valence_edge_eV": 3.14, "share_on_the_guest": 0.59}, "film's_strain_energy_eV": 10.82, "atoms_within_3.6_Å_of_the_guest_xyz": "O 0.54 1.70 0.49; O -0.03 0.34 -1.84; O -1.84 0.60 0.89; O 2.02 -0.67 -0.26; O 0.08 -1.12 1.86; O -0.91 -2.17 -0.68; Si 3.35 0.20 0.16; Si -3.33 0.11 0.52; Si 0.08 -0.41 3.39; Si 0.15 -3.35 -1.03; O 0.28 1.19 3.31; La -0.98 2.74 2.06"}, "highest_top": {"distance_from_the_lowest_site_Å": 6.0, "film's_bonds_changed_since_then": {"broken": {"La–O": 13}, "made": {"La–O": 14}}, "neighbours_Å": "O 1.73, O 1.91, O 1.95, O 2.18", "guest's_Bader_charge_e": 2.12, "cell's_moment_μB": 2.0, "guest's_Hirshfeld_moment_μB": 1.63, "highest_filled_level": {"over_the_film's_valence_edge_eV": -0.03, "share_on_the_guest": 0.6}, "lowest_empty_level": {"over_the_film's_valence_edge_eV": 1.29, "share_on_the_guest": 0.6}, "film's_strain_energy_eV": 9.45, "atoms_within_3.6_Å_of_the_guest_xyz": "O -0.07 0.36 1.69; O -1.90 0.09 -0.26; O 0.82 -0.10 -1.77; O 2.16 -0.12 0.28; Si 2.43 -0.20 -1.36; O 0.40 2.63 -1.49; Si -3.03 0.14 1.02; O -1.63 -2.52 1.37; O -0.88 3.09 0.76; La -1.38 1.27 -2.83; O -1.59 -1.38 -2.69; Si 3.07 -0.50 1.71; La 0.20 -1.78 3.10"}, "hops": [{"top_eV": 4.09, "neighbours_at_the_top_Å": "O 1.73, O 1.91, O 1.95, O 2.18", "next_site_eV": 2.5, "neighbours_there_Å": "O 1.84, O 2.02, O 2.05, O 2.10, O 2.15, O 2.17", "guest_moves_Å": 6.7, "film's_largest_move_Å": 6.5, "lesser_sites_passed": 21}, {"top_eV": 4.0, "neighbours_at_the_top_Å": "O 1.78, O 1.96, O 2.06, O 2.10, O 2.63, O 2.75, O 2.76", "next_site_eV": 1.75, "neighbours_there_Å": "O 1.78, O 1.97, O 2.02, O 2.09, O 2.21", "guest_moves_Å": 1.1, "film's_largest_move_Å": 2.8, "lesser_sites_passed": 4}, {"top_eV": 3.46, "top_is": "the highest point of a pull or a band, as no saddle converged", "neighbours_at_the_top_Å": "O 1.82, O 1.93, O 2.04, O 2.16, O 2.24", "next_site_eV": 1.8, "neighbours_there_Å": "O 1.79, O 1.97, O 2.05, O 2.09, O 2.22", "guest_moves_Å": 0.1, "film's_largest_move_Å": 0.6}, {"top_eV": 3.08, "neighbours_at_the_top_Å": "O 1.73, O 1.96, O 2.04, O 2.09, O 2.78", "next_site_eV": 1.79, "neighbours_there_Å": "O 1.79, O 1.97, O 2.05, O 2.09, O 2.21", "guest_moves_Å": 0.0, "film's_largest_move_Å": 2.8, "lesser_sites_passed": 1}, {"top_eV": 3.84, "top_is": "the highest point of a pull or a band, as no saddle converged", "neighbours_at_the_top_Å": "O 1.84, O 1.92, O 2.01, O 2.02, O 2.58", "next_site_eV": 2.3, "neighbours_there_Å": "O 1.89, O 1.91, O 2.00, O 2.14, O 2.18", "guest_moves_Å": 1.3, "film's_largest_move_Å": 1.8}, {"top_eV": 3.91, "neighbours_at_the_top_Å": "O 1.81, O 1.89, O 2.00, O 2.31, O 2.75", "next_site_eV": 3.21, "neighbours_there_Å": "O 1.79, O 1.92, O 2.00, O 2.19, O 2.33", "guest_moves_Å": 1.9, "film's_largest_move_Å": 1.8, "lesser_sites_passed": 2}], "film's_bonds_changed_at_the_end": {"broken": {"La–O": 41}, "made": {"La–O": 39}}, "lasting_change_in_the_film_eV": 1.74}}, "cell 2": {"search": "334 pulls (36 of them drawing together atoms of the film that had lost a bond) and 7 bands met 290 sites and 7 converged saddles, in 18,427 force calls, of which the last 8,127 gained little or nothing.", "barrier_eV": {"r²SCAN": 5.15, "r²SCAN+rVV10": 5.13, "PBEsol": 4.61, "HSE06": 5.16, "DD-PBE0": 5.25}, "r²SCAN": {"lowest_site": {"film's_bonds_changed": {"broken": {"La–O": 30, "Si–O": 3}, "made": {"La–O": 28, "Si–O": 3}}, "neighbours_Å": "O 1.79, O 1.89, O 2.12, O 2.16, O 2.19", "guest's_Bader_charge_e": 2.1, "cell's_moment_μB": 2.0, "guest's_Hirshfeld_moment_μB": 1.49, "highest_filled_level": {"over_the_film's_valence_edge_eV": 2.1, "share_on_the_guest": 0.58}, "lowest_empty_level": {"over_the_film's_valence_edge_eV": 3.48, "share_on_the_guest": 0.54}, "film's_strain_energy_eV": 10.58, "atoms_within_3.6_Å_of_the_guest_xyz": "O -1.41 0.64 0.90; O 0.65 1.64 -0.66; O 0.80 -1.96 -0.06; O 0.63 -0.55 1.99; O -0.48 -0.30 -2.12; Si 0.65 -2.15 1.57; Si -1.76 -1.30 -2.22; O -2.91 -0.73 -1.24; La -1.21 3.07 0.63; O -0.82 -2.82 1.77; O 0.95 2.83 1.83"}, "highest_top": {"distance_from_the_lowest_site_Å": 0.7, "film's_bonds_changed_since_then": {"broken": {"La–O": 19, "Si–O": 2}, "made": {"La–O": 16, "Si–O": 3}}, "neighbours_Å": "O 1.93, O 1.94, O 2.08, O 2.11, O 2.11, O 2.33", "guest's_Bader_charge_e": 2.22, "cell's_moment_μB": 2.0, "guest's_Hirshfeld_moment_μB": 1.59, "highest_filled_level": {"over_the_film's_valence_edge_eV": 0.4, "share_on_the_guest": 0.62}, "lowest_empty_level": {"over_the_film's_valence_edge_eV": 1.72, "share_on_the_guest": 0.62}, "film's_strain_energy_eV": 12.43, "atoms_within_3.6_Å_of_the_guest_xyz": "O 1.87 0.10 -0.46; O 0.01 -0.13 1.93; O 0.27 1.97 -0.61; O 0.51 -2.02 0.33; O -0.46 -0.37 -2.03; O -2.27 -0.31 -0.42; Si 1.77 1.57 -1.25; Si 0.31 -1.81 1.95; Si -1.90 -1.12 -1.80; La 1.15 -2.35 -2.11; O -2.77 1.70 1.05; O 1.56 1.24 -2.78; Si -3.18 1.20 -0.45; O -1.53 -2.68 -1.68; O -1.09 -2.48 2.30; O -2.42 2.17 -1.51"}, "hops": [{"top_eV": 2.94, "top_is": "the highest point of a pull or a band, as no saddle converged", "neighbours_at_the_top_Å": "O 1.86, O 1.87, O 2.01, O 2.01, O 2.57", "next_site_eV": 1.07, "neighbours_there_Å": "O 1.88, O 1.93, O 1.99, O 2.06, O 2.21", "guest_moves_Å": 0.8, "film's_largest_move_Å": 1.9, "lesser_sites_passed": 7}, {"top_eV": 5.15, "neighbours_at_the_top_Å": "O 1.93, O 1.94, O 2.08, O 2.11, O 2.11, O 2.33", "next_site_eV": 1.98, "neighbours_there_Å": "O 1.83, O 1.90, O 2.02, O 2.06, O 2.21", "guest_moves_Å": 0.7, "film's_largest_move_Å": 2.9, "lesser_sites_passed": 2}, {"top_eV": 3.94, "neighbours_at_the_top_Å": "O 1.78, O 1.88, O 2.05, O 2.20", "next_site_eV": 2.1, "neighbours_there_Å": "O 1.81, O 1.99, O 2.00, O 2.10, O 2.15, O 2.44", "guest_moves_Å": 2.6, "film's_largest_move_Å": 3.1, "lesser_sites_passed": 2}, {"top_eV": 4.51, "top_is": "the highest point of a pull or a band, as no saddle converged", "neighbours_at_the_top_Å": "O 1.76, O 1.94, O 1.96, O 2.27, O 2.68", "next_site_eV": 2.25, "neighbours_there_Å": "O 1.87, O 1.93, O 2.03, O 2.12, O 2.21, O 2.30", "guest_moves_Å": 4.1, "film's_largest_move_Å": 2.7, "lesser_sites_passed": 4}, {"top_eV": 4.2, "top_is": "the highest point of a pull or a band, as no saddle converged", "neighbours_at_the_top_Å": "O 1.82, O 2.02, O 2.05, O 2.19, O 2.26", "next_site_eV": 1.31, "neighbours_there_Å": "O 1.85, O 1.89, O 2.10, O 2.13, O 2.17, O 2.39", "guest_moves_Å": 2.3, "film's_largest_move_Å": 1.6, "lesser_sites_passed": 4}, {"top_eV": 4.81, "top_is": "the highest point of a pull or a band, as no saddle converged", "neighbours_at_the_top_Å": "O 1.88, O 1.91, O 1.98, O 1.99, O 2.23", "next_site_eV": 3.68, "neighbours_there_Å": "O 1.94, O 1.95, O 1.98, O 2.01, O 2.24, O 2.31", "guest_moves_Å": 5.4, "film's_largest_move_Å": 4.8, "lesser_sites_passed": 6}], "film's_bonds_changed_at_the_end": {"broken": {"La–O": 33, "Si–O": 4}, "made": {"La–O": 36, "Si–O": 4}}, "lasting_change_in_the_film_eV": 1.07}}}, "doubts": ["Some of these results are doubtful; see the notes after them."], "notes_on_the_results": {"doubts": ["In cell 1 the guest leaves the film damaged, so a lower way probably exists, which may be a collective one.", "In cell 2 the guest leaves the film damaged, so a lower way probably exists, which may be a collective one."]}, "run_times": ["further relaxations at one charge, in r²SCAN at the searches' cutoff, in our DFT code, 2 runs (111 atoms): 3,039 to 4,602 s each on 16 vCPUs (AMD EPYC, Intel Xeon).", "a stretch of the search for hops, in r²SCAN at the searches' cutoff, in our DFT code (111 atoms): 10,204 s on 16 vCPUs (Intel Xeon).", "a stretch of the search for hops, in r²SCAN at the searches' cutoff, in our DFT code, 8 runs (111 atoms): 684 to 4,252 s each on one H100.", "searches for saddles and their ends with a learned potential, and not DFT, 6 runs (111 atoms): 829 to 1,263 s each on one shared H100.", "relaxations of the film with the guest taken out, in r²SCAN at the searches' cutoff, in our DFT code, 3 runs (110 atoms): 444 to 1,752 s each on 4 vCPUs (AMD EPYC 9755, Intel Xeon).", "single points in r²SCAN, with the search for lower states, in our DFT code, 9 runs (110 to 111 atoms): 172 to 1,943 s each on 8 vCPUs (AMD EPYC, AMD EPYC 9755, Intel Xeon).", "single points in r²SCAN, then r²SCAN+rVV10, then PBEsol, with the search for lower states, in our DFT code, 5 runs (111 atoms): 365 to 1,717 s each on 8 vCPUs (AMD EPYC, AMD EPYC 9755, Intel Xeon).", "single points in HSE06, then DD-PBE0, with the search for lower states, in our DFT code, 5 runs (111 atoms): 46 to 55 s each on one H100.", "bands that could complete a lower chain, in r²SCAN at the searches' cutoff, in our DFT code (111 atoms): 142 s on one H100."]}